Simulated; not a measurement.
{"material": "amorphous SiO₂/largely crystalline HfO₂ with an oxide layer of 50% Ra and 50% Th", "family": "dipole layers between amorphous silica and largely crystalline hafnia", "design": {"dopant": "Ra", "codopant": "Th", "share": 50}, "added_cations_1e14_per_cm2": {"Ra": 3.63, "Th": 3.63}, "method": "Learned potentials made this structure. NEP89 quenched the two films, and PET-MAD relaxed them, and then, with every mass set to 25 u, melted the middle of the stack at 5000 K, held it at 3200 K for 4.5 ps, cooled it to 1400 K in 9 ps and then to 100 K, and relaxed it. r²SCAN at 500 eV (PAW, Γ point, dipole correction) then relaxed it for up to 12 steps, towards 0.12 eV/Å. Atoms tagged 0 stayed where the potentials put them, and those tagged 2 moved as one body. The undoped stacks' and crystalline oxides' values were calculated beforehand in the DFT code, with the same PAW files. A threshold shift is the vacuum step of a blank, which is the same stack with a layer of HfO₂, less this stack's.", "check_against_measurements": "This method missed its check: for six elements, differences between mean shifts were 0.32 V off, where 0.25 was allowed and predicting no change gives 0.44. That supports a large change's direction, and not its size. The other quantities are unchecked. No measured shift was compared for Ra. No measured shift was compared for Th.", "limits": "There is no silicon channel, gate metal or fixed charge, and the layer was put at the interface by hand. The potentials have no explicit long-range electrostatics. PET-MAD's energies favour large dipoles more than r²SCAN's do, so it probably exaggerates differences between layers. The slab's free faces can set its gap. The melt's height is fixed by an assumed volume for each oxide, which the added thickness mostly repeats.", "note": "This is one small glass. Its step scatters from glass to glass by 0.6 to 1.2 V, depending on the layer, so only the mean of many is a prediction. A state's shares are as the DFT code divides it among the atoms, and another division would give other shares.", "zero_of_the_shifts": "The blank only adds HfO₂ to HfO₂, which should shift nothing, yet its vacuum step lies 0.26 ± 0.05 V from that of the stack with no layer, for an unknown cause. So the zero of these shifts is unsure by about that much, and those from the blank were mostly more negative than the measured ones.", "threshold_shift_of_all_cells_V": {"mean": -0.759, "standard_error": 0.076, "cells": 128, "mean_from_the_stack_with_no_layer": -0.494}, "r2SCAN": {"vacuum_step_hafnia_less_silica_eV": -0.583, "slab_gap_eV": 3.775, "highest_filled_state_shares": {"O": 0.87, "Si": 0.01, "Hf": 0.0, "Ra": 0.01, "Th": 0.11}, "lowest_empty_state_shares": {"O": 0.58, "Si": 0.04, "Hf": 0.12, "Ra": 0.1, "Th": 0.15}, "threshold_shift_V": -0.8, "largest_force_left_eV_per_angstrom": 0.097, "dopants": {"Ra": {"effective_coordination_number": 6.95, "oxygen_bond_angstrom": 2.872, "share_of_its_oxygens_on_Si": 0.24, "share_of_its_oxygens_on_Hf": 0.72}, "Th": {"effective_coordination_number": 4.96, "oxygen_bond_angstrom": 2.282, "share_of_its_oxygens_on_Si": 0.2, "share_of_its_oxygens_on_Hf": 0.47}}, "Si_O_Si_bridges": 44, "oxygens_on_one_Si": 8, "O_O_bonds": 0}, "structure_from_the_learned_potentials": {"cell_angstrom": [10.5, 10.5, 30.0], "elements": "O O O O O O O O Si O Si O O O Si O Si O O Si O Si O O Si Si Si O O O Si O O O Si O Si O O O Si O O O O O O O O Si Si Si Si O Si O O O O Si O O Si O Si O Si O O O Si Si Hf O O Hf Hf O O O O Hf O O O O O Hf O Hf O O O O Hf O O Hf O Hf O Hf O O O O O O Hf O O O O Hf Hf Hf O Hf O O Hf O O O Hf O Hf O O O Hf Hf O O Hf O Hf O O O Hf O Hf O Ra O O Th Ra O O O Ra Th Ra Th O O O O O Th O O", "tags": "00101010110110110010100000011110010101010110100010100010111100111010101121212222121221211112112121121212221122221211212211212212212211211112121111111111111111111111", "positions_angstrom": [[5.346, 7.885, 5.526], [6.791, 5.822, 5.927], [9.679, 1.234, 12.332], [0.037, 2.566, 6.742], [9.201, 9.329, 9.527], [3.437, 4.273, 8.161], [8.511, 5.272, 12.103], [1.665, 0.792, 5.774], [5.595, 0.906, 13.285], [5.801, 4.148, 11.849], [1.586, 2.216, 6.536], [7.217, 4.981, 9.87], [7.562, 0.467, 10.616], [2.336, 8.826, 7.272], [7.697, 9.982, 9.317], [1.757, 3.232, 10.112], [7.77, 0.373, 6.374], [4.191, 5.452, 5.902], [10.076, 7.101, 10.975], [1.474, 7.513, 7.749], [7.203, 1.18, 13.103], [8.383, 5.905, 6.196], [7.542, 0.557, 7.97], [5.347, 9.317, 7.722], [9.937, 8.491, 5.986], [5.214, 8.133, 8.837], [2.143, 9.734, 5.911], [0.671, 4.812, 12.054], [5.321, 9.82, 13.331], [3.944, 8.395, 9.827], [0.185, 1.702, 13.533], [5.153, 6.782, 7.921], [8.458, 3.424, 8.061], [3.298, 4.036, 12.041], [2.932, 2.97, 8.976], [4.76, 1.742, 12.191], [5.375, 6.476, 6.324], [6.653, 8.671, 9.565], [8.534, 5.994, 7.821], [5.179, 1.364, 14.778], [9.028, 3.075, 6.563], [8.0, 2.901, 11.281], [9.838, 4.787, 9.847], [8.937, 9.77, 6.075], [2.701, 7.398, 11.844], [9.098, 7.178, 5.449], [3.725, 9.862, 5.47], [1.899, 6.135, 6.969], [10.033, 2.896, 14.408], [8.52, 4.809, 8.931], [10.042, 8.748, 10.829], [2.922, 4.879, 6.73], [5.168, 9.394, 6.094], [10.449, 7.977, 7.44], [1.207, 10.184, 15.88], [0.84, 8.941, 5.207], [1.152, 9.152, 10.667], [1.463, 2.374, 12.717], [9.188, 9.118, 12.145], [1.731, 3.596, 11.693], [6.382, 10.398, 5.661], [2.355, 1.893, 7.922], [2.418, 8.084, 10.433], [4.256, 2.704, 9.917], [8.163, 1.383, 11.801], [8.192, 1.866, 5.866], [4.569, 3.142, 11.448], [2.261, 3.598, 5.938], [1.784, 7.129, 9.277], [8.988, 4.465, 5.711], [9.931, 5.551, 11.262], [7.341, 4.357, 11.358], [3.989, 2.406, 24.368], [9.221, 4.517, 16.735], [2.7, 4.16, 24.738], [5.55, 7.613, 19.659], [1.324, 4.158, 23.268], [0.202, 9.409, 22.972], [7.982, 5.902, 22.778], [7.976, 9.404, 22.777], [6.619, 2.332, 19.136], [3.986, 9.406, 24.369], [9.363, 7.686, 21.106], [5.455, 5.908, 22.97], [5.14, 7.657, 24.789], [6.803, 4.212, 21.038], [2.728, 9.407, 22.786], [5.657, 4.334, 19.105], [1.647, 7.678, 21.211], [0.314, 0.629, 19.195], [8.97, 6.798, 14.577], [7.946, 7.655, 24.73], [1.572, 0.617, 21.06], [1.608, 6.14, 19.183], [1.323, 7.66, 23.27], [9.538, 6.308, 18.99], [2.695, 0.657, 24.74], [2.995, 9.424, 20.635], [4.452, 7.872, 15.13], [3.992, 5.906, 24.366], [0.636, 8.679, 15.997], [6.575, 4.158, 23.263], [4.037, 0.853, 20.307], [10.386, 7.659, 24.793], [5.142, 4.157, 24.791], [2.698, 7.66, 24.741], [4.023, 3.913, 20.24], [5.36, 3.805, 17.262], [9.234, 9.406, 24.361], [2.732, 5.91, 22.785], [0.204, 2.409, 22.972], [5.45, 9.409, 22.973], [6.892, 6.035, 19.085], [9.236, 2.408, 24.362], [5.673, 0.388, 19.191], [4.979, 9.825, 15.483], [5.138, 0.658, 24.793], [2.713, 2.422, 20.69], [7.945, 0.66, 24.726], [10.385, 0.658, 24.79], [0.319, 7.727, 19.73], [6.82, 0.561, 21.05], [7.948, 4.16, 24.739], [6.854, 7.634, 21.176], [6.568, 0.659, 23.261], [7.978, 2.416, 22.778], [8.272, 9.456, 20.716], [0.207, 5.91, 22.977], [10.389, 4.156, 24.792], [9.641, 9.333, 19.092], [1.321, 0.658, 23.268], [9.236, 5.906, 24.364], [1.632, 2.316, 18.998], [4.353, 6.064, 19.018], [6.57, 7.658, 23.26], [4.387, 9.175, 19.078], [2.952, 5.834, 20.645], [0.712, 0.502, 14.484], [9.378, 2.15, 18.766], [2.73, 2.405, 22.786], [8.233, 5.897, 20.66], [5.452, 2.409, 22.972], [8.145, 2.386, 20.563], [1.642, 4.188, 21.127], [7.655, 2.307, 16.434], [6.053, 6.811, 12.783], [5.49, 0.372, 17.205], [0.108, 4.228, 18.594], [8.612, 8.05, 16.95], [6.941, 9.229, 19.133], [2.879, 10.201, 15.85], [9.268, 4.133, 20.537], [2.678, 7.169, 16.891], [10.48, 5.067, 14.981], [3.234, 2.619, 16.359], [7.598, 8.163, 13.414], [0.623, 0.581, 17.125], [2.218, 5.798, 14.522], [6.968, 9.22, 15.325], [1.369, 4.599, 16.733], [9.366, 0.699, 20.791], [3.96, 6.516, 13.376], [4.094, 7.61, 21.038], [1.644, 9.289, 19.165]]}, "structure_after_r2SCAN": {"cell_angstrom": [10.5, 10.5, 30.0], "elements": "O O O O O O O O Si O Si O O O Si O Si O O Si O Si O O Si Si Si O O O Si O O O Si O Si O O O Si O O O O O O O O Si Si Si Si O Si O O O O Si O O Si O Si O Si O O O Si Si Hf O O Hf Hf O O O O Hf O O O O O Hf O Hf O O O O Hf O O Hf O Hf O Hf O O O O O O Hf O O O O Hf Hf Hf O Hf O O Hf O O O Hf O Hf O O O Hf Hf O O Hf O Hf O O O Hf O Hf O Ra O O Th Ra O O O Ra Th Ra Th O O O O O Th O O", "tags": "00101010110110110010100000011110010101010110100010100010111100111010101121212222121221211112112121121212221122221211212211212212212211211112121111111111111111111111", "positions_angstrom": [[5.346, 7.885, 5.526], [6.791, 5.822, 5.927], [9.661, 1.187, 12.3], [0.037, 2.566, 6.742], [9.204, 9.319, 9.52], [3.437, 4.273, 8.161], [8.509, 5.241, 12.07], [1.665, 0.792, 5.774], [5.569, 0.847, 13.284], [5.79, 4.106, 11.843], [1.586, 2.216, 6.536], [7.209, 4.955, 9.86], [7.534, 0.446, 10.605], [2.336, 8.826, 7.272], [7.702, 9.967, 9.319], [1.748, 3.232, 10.098], [7.77, 0.373, 6.374], [4.191, 5.452, 5.902], [10.086, 7.084, 10.955], [1.474, 7.513, 7.749], [7.178, 1.128, 13.092], [8.383, 5.905, 6.196], [7.542, 0.557, 7.97], [5.347, 9.317, 7.722], [9.937, 8.491, 5.986], [5.214, 8.133, 8.837], [2.143, 9.734, 5.911], [0.664, 4.79, 12.035], [5.296, 9.759, 13.306], [3.938, 8.389, 9.808], [0.15, 1.656, 13.52], [5.153, 6.782, 7.921], [8.458, 3.424, 8.061], [3.284, 3.993, 12.032], [2.932, 2.97, 8.976], [4.74, 1.699, 12.189], [5.375, 6.476, 6.324], [6.66, 8.652, 9.543], [8.534, 5.994, 7.821], [5.179, 1.303, 14.778], [9.028, 3.075, 6.563], [7.982, 2.868, 11.276], [9.847, 4.787, 9.825], [8.937, 9.77, 6.075], [2.687, 7.332, 11.806], [9.098, 7.178, 5.449], [3.725, 9.862, 5.47], [1.899, 6.135, 6.969], [9.963, 2.842, 14.371], [8.52, 4.809, 8.931], [10.046, 8.737, 10.833], [2.922, 4.879, 6.73], [5.168, 9.394, 6.094], [10.449, 7.977, 7.44], [1.157, 10.069, 15.831], [0.84, 8.941, 5.207], [1.154, 9.14, 10.646], [1.419, 2.339, 12.686], [9.193, 9.1, 12.137], [1.716, 3.565, 11.688], [6.382, 10.398, 5.661], [2.355, 1.893, 7.922], [2.415, 8.063, 10.432], [4.25, 2.68, 9.91], [8.142, 1.348, 11.798], [8.192, 1.866, 5.866], [4.557, 3.1, 11.449], [2.261, 3.598, 5.938], [1.787, 7.117, 9.264], [8.988, 4.465, 5.711], [9.928, 5.538, 11.25], [7.328, 4.327, 11.35], [4.001, 2.266, 24.363], [9.196, 4.557, 16.691], [2.712, 4.019, 24.733], [5.51, 7.481, 19.688], [1.335, 4.018, 23.264], [0.213, 9.268, 22.967], [7.993, 5.761, 22.773], [7.987, 9.263, 22.772], [6.596, 2.193, 19.14], [3.998, 9.266, 24.364], [9.357, 7.567, 21.118], [5.466, 5.767, 22.966], [5.152, 7.516, 24.785], [6.793, 4.084, 21.039], [2.739, 9.266, 22.781], [5.632, 4.205, 19.109], [1.631, 7.548, 21.204], [0.278, 0.495, 19.131], [8.902, 6.74, 14.51], [7.957, 7.515, 24.725], [1.551, 0.48, 21.056], [1.58, 6.007, 19.177], [1.334, 7.519, 23.265], [9.523, 6.162, 19.03], [2.706, 0.516, 24.735], [2.961, 9.304, 20.625], [4.485, 7.777, 15.183], [4.003, 5.766, 24.361], [0.545, 8.591, 15.979], [6.586, 4.017, 23.258], [4.008, 0.728, 20.299], [10.398, 7.519, 24.789], [5.154, 4.016, 24.786], [2.709, 7.519, 24.737], [3.991, 3.758, 20.214], [5.349, 3.715, 17.275], [9.246, 9.266, 24.356], [2.743, 5.77, 22.78], [0.216, 2.268, 22.967], [5.462, 9.268, 22.968], [6.871, 5.907, 19.074], [9.248, 2.267, 24.357], [5.64, 0.261, 19.188], [4.969, 9.748, 15.477], [5.149, 0.517, 24.788], [2.677, 2.29, 20.688], [7.956, 0.519, 24.721], [10.396, 0.517, 24.785], [0.29, 7.603, 19.733], [6.808, 0.417, 21.05], [7.959, 4.019, 24.734], [6.849, 7.496, 21.173], [6.579, 0.518, 23.256], [7.99, 2.275, 22.773], [8.252, 9.325, 20.689], [0.218, 5.769, 22.972], [10.4, 4.015, 24.787], [9.602, 9.188, 19.058], [1.333, 0.518, 23.263], [9.248, 5.765, 24.359], [1.596, 2.197, 18.999], [4.327, 5.935, 19.052], [6.582, 7.518, 23.255], [4.354, 9.042, 19.096], [2.922, 5.692, 20.625], [0.678, 0.443, 14.452], [9.346, 2.026, 18.723], [2.741, 2.264, 22.782], [8.218, 5.757, 20.652], [5.463, 2.268, 22.968], [8.138, 2.246, 20.526], [1.634, 4.055, 21.138], [7.519, 2.252, 16.378], [6.045, 6.755, 12.804], [5.358, 0.312, 17.223], [0.071, 4.104, 18.522], [8.414, 7.651, 17.031], [6.899, 9.097, 19.12], [2.827, 10.065, 15.771], [9.245, 3.989, 20.501], [2.637, 7.144, 16.942], [10.478, 5.038, 14.949], [3.159, 2.351, 16.491], [7.569, 8.149, 13.441], [0.673, 0.494, 17.1], [2.195, 5.783, 14.477], [6.943, 9.177, 15.378], [1.326, 4.453, 16.691], [9.351, 0.563, 20.762], [3.944, 6.5, 13.4], [4.076, 7.481, 21.063], [1.621, 9.161, 19.155]]}, "run_times": ["melt and quench of 2 cells with the learned potential PET-MAD, 64 runs (164 atoms): 2,146 to 8,077 s each on 4 vCPUs (AMD EPYC, Intel Xeon).", "r²SCAN relaxation, 128 runs (164 atoms): 296 to 2,464 s each on 16 vCPUs (AMD EPYC, Intel Xeon).", "HSE06 single point, 4 runs (164 atoms): 992 to 1,272 s each on 16 vCPUs (Intel Xeon)."]}